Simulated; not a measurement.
{"formula": "CaAu8Zn2", "space_group": "C2/m", "property": "plasma frequency and Fermi velocity", "method": {"name": "r²SCAN", "program": "The DFT code and BoltzTraP2 26.3.1", "known_error": "In our tests on 28 metals, its plasma frequencies missed the measured ones by 13% in the median and were mostly too high, most of all in the magnets Fe and FeSn, at 1.7 and 2.6 times the measured."}, "notes": ["BoltzTraP2 interpolated the bands from 2436 irreducible k-points. The sums over the Fermi surface are at 300 K, without spin–orbit coupling. The plasma frequency is Drude's, unscreened. All electrons are taken to have one mean free path λ, which isn't calculated. Correlations that make electrons heavier are left out."], "values": {"plasma_frequency_eV": 5.28, "rms_fermi_velocity_1e5_m_per_s": 9.33, "resistivity_times_mean_free_path_1e-16_ohm_m2": 17.5, "lowest_plasma_frequency_eV": 4.55, "highest_plasma_frequency_eV": 6.05, "resistivity_times_mean_free_path_along_best_axis_1e-16_ohm_m2": 14.2, "resistivity_times_mean_free_path_along_worst_axis_1e-16_ohm_m2": 22.4}, "structure": {"cell": {"a": 15.179, "b": 3.953, "c": 6.933, "beta": 110.38}, "sites": [["Ca", "2a", 0, 0, 0], ["Au", "4i", 0.1031, 0, 0.4644], ["Au", "4i", 0.1791, 0, 0.9246], ["Au", "4i", 0.341, 0, 0.7618], ["Au", "4i", 0.4568, 0, 0.2815], ["Zn", "4i", 0.2854, 0, 0.3316]], "relaxed_in": "r²SCAN", "starting_structure": "a calculated one from the Alexandria database"}, "ground_state": {"method": "r²SCAN", "program": "dft", "energy_above_hull_meV_per_atom": 39, "magnetic_order": "none"}, "notes_on_the_results": {"notes": ["The plasma frequency is 6.05 eV along b, 5.12 at 6° from [10−1] and 4.55 at 26° from the normal to the ab plane, with a root mean square of 5.28. On their own k-mesh, these sums have 0.22 states per eV and atom at the Fermi level.", "The resistivity times λ is 14.2 × 10⁻¹⁶ Ω m² along b, 17.9 at 12° from [10−1] and 22.4 at 31° from [101], with a harmonic mean of 17.5."]}, "run_times": {"this_property": ["r²SCAN single point with band energies, 9 runs (11 atoms, 240 k-points): from 15 s (bands at 121 k-points) to 77 s (bands at 320 k-points) on 16 vCPUs (AMD EPYC), summing to 4.5 min.", "BoltzTraP2, band interpolation and Boltzmann transport, 4 runs (11 atoms): from 7 s (4 bands, 121 irreducible k-points) to 30 s (5 bands, 2,436 irreducible k-points) on 4 vCPUs (AMD EPYC), summing to 57 s.", "Together these used 76 vCPU-minutes."]}}